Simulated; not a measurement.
{"formula": "La2CuS4", "space_group": "P2_1/c", "property": "phonon spectrum", "method": {"name": "harmonic phonons by finite displacements in r²SCAN", "program": "The DFT code for the forces and phonopy 4.13 for the interpolation, with our own scripts for the force constants and sums", "known_error": "In our tests of r²SCAN on insulators without moments, the highest optical frequency at Γ, without any longitudinal shift, was typically 1.3% from the measured one (91 crystals) and the entropy at 298 K 1.2% (62), with nine in ten within about 6 and 4%, but one soft polar mode was 30% too low."}, "notes": ["The force constants are from frozen waves at 8 distinct wavevectors, on a superlattice that is at least 15 Å across.", "The LO–TO splitting is from Born charges and ε∞ found by perturbation theory with r²SCAN.", "The sums over the modes are given whether or not the crystal survives to each temperature, and leave out anharmonicity and thermal expansion.", "An instability between the calculated wavevectors could be missed, as could a weak one to a uniform strain.", "The Debye temperature is that of a Debye spectrum with the same mean frequency, and can lie far from the usual one, which rests on the sound waves.", "The dispersion's lines are in the reciprocal axes of the conventional cell, and run from Γ up to the wave that doubles the primitive cell. A point with * is interpolated, which is least sure for the lowest branches, and can make a real mode imaginary. At ζ = 0 the longitudinal modes have their shift for that direction.", "Wavevectors q are in the reciprocal axes of the conventional cell.", "The remaining notes are on the crystal's structure and ground state.", "r²SCAN puts Cu's and Ag's filled d levels too high, so such a compound's gap is typically 0.6 to 1.1 eV too narrow, and can close."], "caution": "The crystal's structure or ground state is in some doubt; see the notes after the results.", "structure": {"cell": {"a": 7.76, "b": 7.584, "c": 10.919, "beta": 104.66}, "sites": [["La", "4e", 0.0295, 0.1251, 0.3249], ["La", "4e", 0.4404, 0.2021, 0.139], ["Cu", "4e", 0.1776, 0.6163, 0.4959], ["S", "4e", 0.0539, 0.2123, 0.5867], ["S", "4e", 0.2527, 0.605, 0.707], ["S", "4e", 0.2903, 0.0675, 0.875], ["S", "4e", 0.3897, 0.5548, 0.0259]], "relaxed_in": "r²SCAN", "starting_structure": "a measured one from the Crystallography Open Database"}, "values": {"has_imaginary_modes": false, "highest_frequency_cm-1": 463, "optical_frequencies_at_gamma_cm-1": [40, 43, 44, 51, 54, 54, 60, 62, 63, 71, 72, 78, 79, 86, 89, 91, 97, 102, 102, 105, 106, 106, 107, 109, 113, 114, 119, 119, 123, 123, 131, 136, 140, 141, 142, 146, 151, 156, 162, 163, 168, 171, 182, 190, 193, 204, 204, 206, 209, 210, 212, 214, 216, 218, 218, 223, 226, 228, 238, 239, 244, 250, 253, 258, 267, 269, 281, 285, 287, 293, 299, 317, 319, 323, 325, 330, 331, 332, 334, 462, 463], "frequencies_at_zone_boundary_cm-1": {"q = (0, 0, 1/2)": [27, 27, 34, 34, 46, 46, 51, 51, 56, 56, 64, 64, 75, 75, 84, 84, 89, 89, 93, 93, 101, 101, 104, 104, 105, 105, 108, 108, 114, 114, 124, 124, 128, 128, 136, 136, 141, 141, 151, 151, 157, 157, 169, 169, 179, 179, 198, 198, 204, 204, 209, 209, 212, 212, 215, 215, 216, 216, 224, 224, 239, 239, 246, 246, 250, 250, 269, 269, 282, 282, 288, 288, 293, 293, 318, 318, 327, 327, 331, 331, 334, 334, 462, 462], "q = (1/2, 0, 1/2)": [28, 28, 47, 47, 50, 50, 52, 52, 65, 65, 72, 72, 74, 74, 84, 84, 90, 90, 96, 96, 99, 99, 104, 104, 108, 108, 113, 113, 119, 119, 123, 123, 124, 124, 132, 132, 139, 139, 144, 144, 152, 152, 166, 166, 177, 177, 191, 191, 205, 205, 207, 207, 209, 209, 214, 214, 216, 216, 228, 228, 240, 240, 248, 248, 256, 256, 265, 265, 286, 286, 289, 289, 294, 294, 319, 319, 323, 323, 330, 330, 334, 334, 463, 463], "q = (1/2, 0, 0)": [33, 42, 44, 48, 49, 49, 55, 55, 58, 62, 65, 68, 76, 76, 83, 84, 89, 92, 92, 96, 96, 99, 102, 104, 106, 108, 111, 113, 114, 120, 123, 126, 127, 128, 131, 135, 136, 136, 146, 150, 152, 156, 166, 171, 176, 178, 191, 192, 200, 201, 206, 207, 211, 212, 214, 214, 215, 222, 232, 236, 238, 243, 244, 247, 255, 259, 267, 269, 276, 284, 285, 287, 290, 298, 317, 320, 323, 323, 331, 331, 332, 335, 462, 463], "q = (0, 1/2, 1/2)": [34, 34, 44, 44, 47, 47, 57, 57, 62, 62, 68, 68, 83, 83, 85, 85, 86, 86, 96, 96, 99, 99, 104, 104, 107, 107, 112, 112, 118, 118, 123, 123, 127, 127, 133, 133, 139, 139, 140, 140, 149, 149, 173, 173, 174, 174, 194, 194, 198, 198, 206, 206, 208, 208, 216, 216, 223, 223, 230, 230, 239, 239, 251, 251, 252, 252, 269, 269, 277, 277, 292, 292, 295, 295, 321, 321, 322, 322, 329, 329, 336, 336, 462, 462], "q = (0, 1/2, 0)": [36, 36, 42, 42, 50, 50, 58, 58, 63, 63, 65, 65, 75, 75, 87, 87, 89, 89, 93, 93, 96, 96, 102, 102, 107, 107, 112, 112, 118, 118, 119, 119, 130, 130, 132, 132, 140, 140, 141, 141, 156, 156, 172, 172, 174, 174, 195, 195, 197, 197, 206, 206, 208, 208, 216, 216, 222, 222, 232, 232, 241, 241, 246, 246, 254, 254, 270, 270, 276, 276, 289, 289, 299, 299, 320, 320, 323, 323, 328, 328, 336, 336, 462, 462], "q = (1/2, 1/2, 0)": [41, 41, 44, 44, 51, 51, 60, 60, 62, 62, 64, 64, 72, 72, 80, 80, 88, 88, 89, 89, 100, 100, 103, 103, 108, 108, 111, 111, 118, 118, 123, 123, 128, 128, 135, 135, 139, 139, 140, 140, 155, 155, 175, 175, 175, 175, 193, 193, 195, 195, 202, 202, 215, 215, 218, 218, 225, 225, 235, 235, 238, 238, 244, 244, 250, 250, 265, 265, 275, 275, 288, 288, 295, 295, 320, 320, 323, 323, 329, 329, 336, 336, 463, 463], "q = (1/2, 1/2, 1/2)": [43, 43, 49, 49, 50, 50, 53, 53, 67, 67, 68, 68, 72, 72, 78, 78, 88, 88, 90, 90, 95, 95, 104, 104, 107, 107, 114, 114, 114, 114, 126, 126, 126, 126, 138, 138, 141, 141, 144, 144, 149, 149, 173, 173, 174, 174, 192, 192, 193, 193, 206, 206, 217, 217, 217, 217, 222, 222, 229, 229, 238, 238, 250, 250, 255, 255, 268, 268, 270, 270, 290, 290, 294, 294, 321, 321, 322, 322, 329, 329, 337, 337, 463, 463]}, "dispersion_cm-1": {"(ζ, 0, 0)": {"ζ = 0": [0, 0, 0, 40, 43, 45, 54, 54, 60, 61, 63, 63, 71, 72, 78, 79, 86, 89, 91, 99, 102, 102, 105, 106, 107, 109, 113, 113, 114, 119, 119, 123, 123, 131, 136, 140, 142, 143, 147, 154, 156, 162, 163, 171, 174, 182, 192, 193, 204, 206, 207, 209, 210, 212, 214, 218, 218, 223, 225, 228, 238, 238, 244, 250, 253, 258, 265, 269, 272, 281, 285, 288, 293, 299, 317, 319, 325, 325, 330, 331, 332, 336, 462, 463], "ζ = 1/4*": [26, 28, 37, 45, 45, 48, 55, 55, 56, 62, 66, 66, 72, 74, 75, 80, 85, 90, 92, 96, 100, 102, 103, 106, 108, 111, 111, 112, 115, 119, 120, 123, 123, 132, 137, 138, 139, 140, 148, 148, 153, 160, 165, 171, 175, 180, 192, 193, 202, 204, 206, 207, 210, 211, 214, 215, 218, 223, 227, 235, 238, 240, 243, 253, 253, 256, 267, 270, 272, 283, 285, 287, 292, 298, 318, 319, 324, 325, 330, 331, 332, 335, 462, 463], "ζ = 1/2": [33, 42, 44, 48, 49, 49, 55, 55, 58, 62, 65, 68, 76, 76, 83, 84, 89, 92, 92, 96, 96, 99, 102, 104, 106, 108, 111, 113, 114, 120, 123, 126, 127, 128, 131, 135, 136, 136, 146, 150, 152, 156, 166, 171, 176, 178, 191, 192, 200, 201, 206, 207, 211, 212, 214, 214, 215, 222, 232, 236, 238, 243, 244, 247, 255, 259, 267, 269, 276, 284, 285, 287, 290, 298, 317, 320, 323, 323, 331, 331, 332, 335, 462, 463]}, "(0, ζ, 0)": {"ζ = 0": [0, 0, 0, 40, 44, 45, 51, 54, 57, 60, 63, 63, 71, 72, 78, 79, 86, 89, 91, 97, 102, 102, 105, 106, 106, 107, 109, 113, 114, 119, 119, 123, 123, 133, 136, 141, 142, 143, 146, 151, 156, 162, 168, 170, 171, 182, 191, 199, 204, 204, 206, 209, 210, 214, 216, 218, 218, 223, 226, 228, 238, 239, 244, 250, 253, 258, 267, 269, 269, 285, 287, 291, 299, 299, 317, 319, 323, 325, 330, 332, 333, 334, 462, 463], "ζ = 1/4*": [27, 28, 37, 40, 42, 50, 55, 58, 59, 62, 64, 67, 72, 72, 75, 83, 87, 87, 90, 96, 98, 98, 103, 104, 105, 109, 112, 116, 117, 118, 121, 121, 124, 129, 135, 139, 140, 143, 145, 148, 153, 159, 170, 171, 173, 176, 193, 198, 200, 201, 204, 206, 208, 212, 216, 218, 220, 224, 225, 232, 238, 241, 247, 250, 252, 255, 268, 270, 271, 283, 288, 289, 299, 299, 318, 321, 322, 325, 329, 330, 335, 336, 462, 463], "ζ = 1/2": [36, 36, 42, 42, 50, 50, 58, 58, 63, 63, 65, 65, 75, 75, 87, 87, 89, 89, 93, 93, 96, 96, 102, 102, 107, 107, 112, 112, 118, 118, 119, 119, 130, 130, 132, 132, 140, 140, 141, 141, 156, 156, 172, 172, 174, 174, 195, 195, 197, 197, 206, 206, 208, 208, 216, 216, 222, 222, 232, 232, 241, 241, 246, 246, 254, 254, 270, 270, 276, 276, 289, 289, 299, 299, 320, 320, 323, 323, 328, 328, 336, 336, 462, 462]}, "(0, 0, ζ)": {"ζ = 0": [0, 0, 0, 40, 43, 45, 53, 54, 59, 60, 63, 63, 71, 78, 78, 79, 86, 89, 91, 100, 102, 102, 105, 106, 107, 107, 109, 113, 114, 119, 120, 123, 123, 131, 136, 140, 142, 144, 147, 151, 156, 162, 163, 171, 177, 182, 193, 201, 204, 206, 209, 210, 210, 212, 214, 216, 218, 218, 223, 226, 228, 238, 244, 250, 253, 258, 267, 269, 277, 281, 285, 289, 293, 299, 317, 319, 325, 329, 330, 331, 332, 334, 462, 463], "ζ = 1/4*": [16, 19, 33, 36, 44, 45, 48, 51, 57, 57, 62, 67, 74, 75, 78, 84, 87, 89, 91, 100, 100, 103, 104, 104, 106, 108, 108, 111, 113, 116, 121, 125, 126, 128, 137, 138, 140, 143, 150, 152, 154, 160, 166, 171, 178, 181, 195, 201, 204, 206, 207, 210, 212, 212, 214, 216, 217, 217, 223, 225, 232, 241, 246, 249, 250, 253, 269, 270, 278, 282, 287, 289, 291, 298, 317, 319, 326, 328, 330, 331, 333, 334, 462, 463], "ζ = 1/2": [27, 27, 34, 34, 46, 46, 51, 51, 56, 56, 64, 64, 75, 75, 84, 84, 89, 89, 93, 93, 101, 101, 104, 104, 105, 105, 108, 108, 114, 114, 124, 124, 128, 128, 136, 136, 141, 141, 151, 151, 157, 157, 169, 169, 179, 179, 198, 198, 204, 204, 209, 209, 212, 212, 215, 215, 216, 216, 224, 224, 239, 239, 246, 246, 250, 250, 269, 269, 282, 282, 288, 288, 293, 293, 318, 318, 327, 327, 331, 331, 334, 334, 462, 462]}}, "density_of_states": {"bin_width_cm-1": 25, "percent_of_modes": [0, 6, 9, 10, 13, 9, 5, 5, 11, 7, 6, 6, 4, 5, 0, 0, 0, 0, 2]}, "mean_frequency_cm-1": 178, "mean_frequency_by_element_cm-1": {"La": 106, "Cu": 126, "S": 227}, "debye_temperature_of_the_mean_frequency_K": 341, "widest_gap_cm-1": 125, "branch_groups": [{"branches": 46, "range_cm-1": [0, 183], "kinetic_energy_percent": {"La": 49, "S": 30, "Cu": 21}}, {"branches": 28, "range_cm-1": [190, 299], "kinetic_energy_percent": {"S": 91}}, {"branches": 8, "range_cm-1": [317, 337], "kinetic_energy_percent": {"S": 84, "Cu": 15}}, {"branches": 2, "range_cm-1": [462, 463], "kinetic_energy_percent": {"S": 100}}], "zero_point_energy_meV_per_atom": 33.1, "vibrational_free_energy_meV_per_atom": {"50 K": 32, "100 K": 28, "200 K": 8, "298 K": -22, "600 K": -158, "1000 K": -397}, "vibrational_entropy_J_per_K_mol_atoms": {"50 K": 4.5, "100 K": 12.4, "200 K": 25.2, "298 K": 34.1, "600 K": 50.8, "1000 K": 63.4}, "isochoric_heat_capacity_J_per_K_mol_atoms": {"50 K": 7.7, "100 K": 15.2, "200 K": 21.3, "298 K": 23.1, "600 K": 24.5, "1000 K": 24.8}, "isochoric_specific_heat_at_298_K_J_per_g_K": 0.345, "mean_on_site_force_constant_N_per_m": {"La": 111, "Cu": 90, "S": 112}, "rms_displacement_along_one_axis_at_298_K_Å": {"La": 0.095, "Cu": 0.156, "S": 0.108}, "rms_displacement_along_one_axis_at_0_K_Å": {"La": 0.038, "Cu": 0.058, "S": 0.055}, "rms_displacement_by_axis_at_298_K_Å": {"La": {"a": 0.097, "b": 0.085, "c": 0.103}, "Cu": {"a": 0.17, "b": 0.181, "c": 0.111}, "S": {"a": 0.1, "b": 0.105, "c": 0.112}}}, "ground_state": {"method": "r²SCAN", "program": "dft", "energy_above_hull_meV_per_atom": 1, "magnetic_order": "none"}, "notes_on_the_results": {"notes": ["The optical frequencies at Γ are without the shift of the longitudinal modes, which takes none above the highest.", "The zone's boundary is listed only where a wave doubles the cell. The softest mode there has 56% of its kinetic energy on La, 26% on Cu and 18% on S. Cu moves furthest.", "The remaining notes are on the crystal's structure and ground state.", "Learned potentials relaxed some other structures of this formula and put them higher, and DFT didn't calculate them, so one may still be lower."]}, "run_times": {"this_property": ["r²SCAN single point, 192 runs: from 22 s (28 atoms, 48 k-points) to 2.9 min (56 atoms, 24 k-points) on 16 vCPUs, summing to 4.2 h.", "r²SCAN DFPT permittivity and Born charges with their ground state (28 atoms, 24 k-points, further k-points of its own for the field's response): 41 s on 16 vCPUs (AMD EPYC).", "phonopy, phonon spectrum and thermal properties from given force constants (28 atoms): 8 s on 4 vCPUs (AMD EPYC).", "phonopy, phonon density of states from given force constants (28 atoms): 4 s on 4 vCPUs (AMD EPYC).", "phonopy, phonon dispersion from given force constants (28 atoms): 3 s on 4 vCPUs (AMD EPYC).", "Together these used 67 vCPU-hours."]}}